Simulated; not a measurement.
{"formula": "BiSb3Te6", "space_group": "P2_1/m", "property": "Bader charges", "method": {"name": "r²SCAN+rVV10, with Bader's analysis of the density", "program": "our DFT code", "known_error": "In our tests on over 100 crystals, our DFT code's and VASP's mean charges of an element differed by 0.01 e in the median, and by about 0.3 e at most, in perchlorates, where our DFT code's match a calculation with all the electrons."}, "notes": ["Sites are numbered by element in the order of the structure's list, and are given only where an element's atoms differ by 0.05 e or more.", "A Bader charge is not an oxidation state: in a salt it's usually smaller, and in an alloy it also counts how the atoms share the space.", "Our own script averages the atoms' charges, and gives any maximum of the density on a bond between two like atoms of a non-metal or metalloid to those atoms.", "The values leave out spin–orbit coupling.", "The remaining notes are on the crystal's structure and ground state.", "Without spin–orbit coupling, the gap in r²SCAN+rVV10 of a compound of Pb, Bi or Po can be far wider than the real one, as it is in PbTe and Bi₂Te₃.", "With spin–orbit coupling a gap in r²SCAN+rVV10 is usually too narrow, so it needn't be nearer the real one than the gap without."], "structure": {"cell": {"a": 12.607, "b": 4.279, "c": 13.454, "beta": 106.85}, "sites": [["Bi", "2e", 0.1698, 0.25, 0.4765], ["Sb", "2e", 0.3565, 0.25, 0.9419], ["Sb", "2e", 0.5819, 0.25, 0.6393], ["Sb", "2e", 0.9349, 0.25, 0.1613], ["Te", "2e", 0.1313, 0.25, 0.9904], ["Te", "2e", 0.2493, 0.25, 0.2864], ["Te", "2e", 0.5726, 0.25, 0.8914], ["Te", "2e", 0.6163, 0.25, 0.4386], ["Te", "2e", 0.7408, 0.25, 0.226], ["Te", "2e", 0.9927, 0.25, 0.6297]], "relaxed_in": "r²SCAN+rVV10", "starting_structure": "a calculated one from the Alexandria database"}, "values": {"mean_charges_e": {"Bi": 0.76, "Sb": 0.61, "Te": -0.43}, "charges_of_unlike_sites_e": {"Sb1": 0.66, "Sb2": 0.62, "Sb3": 0.55, "Te1": -0.36, "Te2": -0.38, "Te3": -0.45, "Te4": -0.49, "Te5": -0.4, "Te6": -0.49}, "mean_basin_volumes_Å3": {"Bi": 28.8, "Sb": 26.7, "Te": 39.7}}, "ground_state": {"method": "r²SCAN+rVV10", "program": "our DFT code", "energy_above_hull_meV_per_atom": 38, "magnetic_order": "none"}, "notes_on_the_results": {"notes": ["The remaining notes are on the crystal's structure and ground state.", "The crystal lies 38 meV per atom above another structure of this formula, one from the Materials Project in space group Cm."]}, "run_times": {"this_property": ["Our DFT code, r²SCAN+rVV10 single point with Bader charges (20 atoms, 56 k-points): 23 s on 16 vCPUs (AMD EPYC)."]}}